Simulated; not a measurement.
{"film": "amorphous InGaZnO₄", "gas": "H₂", "bond": "In–O", "reaction": "In–O + H₂ → In–H + H–O", "method": "Plane-wave PAW DFT in VASP 6.6.1, at Γ, in fixed periodic cells with one molecule and no spin. The learned potential PET-MAD, with D3(BJ), proposed paths from each bond's roomiest sides, chose the bonds that DFT repeats, and chose the optimiser's steps. r²SCAN+rVV10 converged every minimum and saddle on its own forces at 400 eV, and relaxed down both sides of each saddle. Vibrations, and the energies that an outcome or a doubt quotes, are also at those settings. The other energies are single points at those structures, at 600 eV and with harder PAW datasets for most non-metals, in r²SCAN+rVV10, r²SCAN, rev-vdW-DF2 and PBE0-D3(BJ), of which the last three may prefer other structures. The top and the products were also tried as a triplet and with opposed spins, in r²SCAN+rVV10.", "cells": "The film is modelled by 6 periodic cells, with no surface, which were chosen from 8 for a low energy and a wide gap. First the learned potential PET-MAD-S 1.6 quenched them from the melt at a median of about 60 K/ps, with springs to keep hot anions from pairing. r²SCAN, in an earlier build of our DFT code, then aged each by keeping whichever of over 100 local disturbances lowered it, and r²SCAN+rVV10 relaxed it to zero stress. This record uses 3 of them, with their atoms relaxed again in VASP.", "atoms_in_a_cell": {"Ga": 15, "In": 15, "O": 60, "Zn": 15}, "check_against_measurements": "These reactions missed our check against the literature, which is thin, and covers only H₂O and H₂ at Si–O, Ge–O, Si–Si and Si–N. With zero-point energies, r²SCAN+rVV10's lowest energies of reaction were 0.5 to 1.6 eV under four measured enthalpies, in silica, a sodium silicate and amorphous silicon, with one sign right. That mean error of 1.1 eV, or 530% of their size, misses both our first mark of 35% and the looser 0.3 eV that replaced it. Looking afterwards, we found each measured value between our lowest and typical ones, so these quickly made cells' most strained bonds are probably weaker than those that such measurements see. Only two of three measured orders were right, as H₂ came out harder to free from silicon than from its nitride. Two barriers met their mark of 25% on average, which says little: H₂'s release from silicon was 36% too high, and SiO₂'s typical barrier for H₂O matched a value that a model only extrapolates from the growth of cracks.", "known_errors": "In 14 such reactions of small molecules, all four functionals put the top too low against CCSD(T), by 0.16 to 0.23 eV on average (12 to 18%). So their agreement doesn't bound the error, and a rate may be 10³ to 10⁴ times too high at 25 °C, though tunnelling would raise the true one. Their energies of reaction were 0.03 to 0.05 eV off (4 to 8%). At 26 bonds in films, none of them a sulphide or selenide, our second DFT code agreed in r²SCAN+rVV10 to about 0.01 eV (1 to 2%). So did a 2×2×2 mesh, but for In₂O₃ and silicon's Si–Si, where it was 0.05 to 0.08 eV higher (3 to 13%). The search can miss the molecule's lowest pose near a bond, which leaves a barrier too low. The rest is by the learned potential. In a cell twice as wide, tops moved by 0.05 eV on average (3%) and products by 0.08 eV (13%), mostly down. The choice of random bonds leaves a typical value unsure by about 0.2 eV (11% of a top, and 27% of an energy of reaction), and a lowest value depends on these cells' few most strained bonds. The search is less sure in a film with a metal. In three of six such cases, twice the effort found a top or products 0.3 to 0.4 eV lower (about half the lowest values' mean size). It moved medians by up to 0.4 eV (45% of their mean size) for H₂O, and by up to 1.9 eV (160%) for HBr in Al₂O₃, so a large molecule's typical values in a dense film mean little.", "definitions": "The molecule H–Y splits across one of the film's bonds M–X, to give M–Y and X–H. Here M is In, X is O, and Y is the molecule's other H. At a metal, Y usually ends among several cations, of which M is only one and needn't be the nearest, so a film's different bonds can give much the same products. H₂ might instead reduce the cations, with both H on O, which wasn't searched, and may end far lower. Energies over the free gas include the strain of making room in a cell of fixed volume, which a surface would spare, and which can outweigh the bonds' own energies in a dense film or for a large molecule. The molecule reacts alone, inside the film. A second molecule, a surface, a charge or a radical can lower the barrier greatly. Other reactions, as where H goes to an atom that isn't bonded to M, weren't searched, and may be easier or end lower. These products too may lie lower once they have moved further apart. The top is the path's highest saddle, and the barrier counts from the lowest minimum found before it, which is usually the intact molecule near the bond or bound to M. Its way through the film to that minimum isn't included, and may be the slower step. The potential also proposed other forms of the molecule and of the products near the path's two ends, and the ways between those and the path weren't followed. The energy of reaction is that of the products' lowest form found. Where the film relaxed lower once the gas was taken away, energies count from that. Rates are for one bond, by harmonic transition-state theory, with no tunnelling or back reaction. Only the molecule, M, X and X's own H vibrate, none more softly than 60 cm⁻¹. A prefactor goes with the barrier as given, and so holds the zero-point term. The rate at 1 bar is the rate once there times the chance that a molecule is there, in equilibrium with an ideal gas, and free energies have each gas at 1 bar. The film needn't last at these temperatures.", "search": "The cells have 242 such bonds. The potential searched 24 at random, and 24 more whose tops or products were their cell's lowest in a quicker look at the rest. At the random ones it found a saddle at 18, products that didn't last at 4, the molecule falling apart once it was put there at 1 and the molecule splitting at another bond first at 1. Those counts aren't DFT's.", "summary_eV": {"the lowest top over the free gas": {"r²SCAN+rVV10": 0.54, "r²SCAN": 0.67, "rev-vdW-DF2": 0.67, "PBE0-D3(BJ)": 0.56, "note": "With the gas taken from the path's start, the film relaxes to a form 0.38 eV over its first, so energies over the bare film may be too high by as much, and the barrier off by as much."}, "the barrier at the bond with the lowest top": {"r²SCAN+rVV10": 0.3, "r²SCAN": 0.31, "rev-vdW-DF2": 0.31, "PBE0-D3(BJ)": 0.35, "note": "With the gas taken from the path's start, the film relaxes to a form 0.38 eV over its first, so energies over the bare film may be too high by as much, and the barrier off by as much."}, "the lowest energy of reaction": {"r²SCAN+rVV10": -0.14, "r²SCAN": 0.0, "rev-vdW-DF2": 0.0, "PBE0-D3(BJ)": -0.14, "note": "DFT gave no such value at any bond that was chosen for it, so it may be too high. H₂ might instead reduce the cations, with both H on O, which wasn't searched, and may end far lower. With the gas taken from the path's start, the film relaxes to a form 0.21 eV over its first, so energies over the bare film may be too high by as much, and the barrier off by as much."}, "a typical top over the free gas": {"r²SCAN+rVV10": 1.62, "r²SCAN": 1.75, "rev-vdW-DF2": 1.68, "PBE0-D3(BJ)": 1.61, "note": "It's over 3 bonds."}, "a typical barrier": {"note": "None is given at a metal, where it would mostly measure dragging a bound molecule from another cation to a crowded bond."}, "a typical energy of reaction": {"r²SCAN+rVV10": 1.18, "r²SCAN": 1.32, "rev-vdW-DF2": 1.22, "PBE0-D3(BJ)": 1.11, "note": "It's over 3 bonds."}}, "methods_agree_on": {"the sign of the lowest energy of reaction": false, "the sign of a typical energy of reaction": true, "the order of the bonds' tops": false, "the order of their energies of reaction": false}, "bonds": [{"cell": 1, "atoms_M_and_X": [16, 84], "chosen_for": "being typical", "outcome": "The path has one saddle. The products' lowest form is 0.14 eV under the path's own end.", "over_the_free_gas_and_the_bare_film_eV": {"before the top": {"r²SCAN+rVV10": 0.86, "r²SCAN": 0.98, "rev-vdW-DF2": 0.95, "PBE0-D3(BJ)": 0.85}, "top": {"r²SCAN+rVV10": 1.6, "r²SCAN": 1.72, "rev-vdW-DF2": 1.72, "PBE0-D3(BJ)": 1.55}, "products": {"r²SCAN+rVV10": 1.12, "r²SCAN": 1.23, "rev-vdW-DF2": 1.28, "PBE0-D3(BJ)": 0.94}}, "barrier_eV": {"r²SCAN+rVV10": 0.74, "r²SCAN": 0.73, "rev-vdW-DF2": 0.77, "PBE0-D3(BJ)": 0.7}, "r²SCAN+rVV10": {"zero-point_energies_to_add_eV": {"before the top": 0.16, "top": 0.15, "products": 0.24}, "top's_imaginary_wavenumber_with_the_rest_of_the_film_held_per_cm": 589, "bare_film": {"M's_neighbours_Å": "O 2.07, O 2.15, O 2.18, O 2.24, O 2.24, O 2.26", "X's_neighbours_Å": "Zn 1.94, Zn 1.98, In 2.18, In 2.26", "angles_at_X_from_M_degrees": [90, 99, 132], "distances_Å": {"M–X": 2.26}, "Bader_charges": {"M": 1.92, "X": -1.27}, "gap_at_Γ_eV": {"r²SCAN+rVV10": 1.49, "PBE0-D3(BJ)": 3.42}}, "before the top": {"distances_Å": {"M–X": 2.27, "M–Y": 3.01, "Y–H": 0.75, "X–H": 2.41}, "Bader_charges": {"M": 1.93, "X": -1.27, "Y": 0.12, "H": -0.14}, "Y's_neighbours_Å": "H 0.75", "gap_at_Γ_eV": {"r²SCAN+rVV10": 1.56, "PBE0-D3(BJ)": 3.5}}, "top": {"distances_Å": {"M–X": 2.8, "M–Y": 2.07, "Y–H": 0.89, "X–H": 1.34}, "Bader_charges": {"M": 1.9, "X": -1.24, "Y": -0.3, "H": 0.29}, "gap_at_Γ_eV": {"r²SCAN+rVV10": 1.64, "PBE0-D3(BJ)": 3.44}}, "products": {"distances_Å": {"M–X": 3.15, "M–Y": 1.79, "Y–H": 3.13, "X–H": 0.99}, "Bader_charges": {"M": 1.79, "X": -1.3, "Y": -0.39, "H": 0.62}, "Y's_neighbours_Å": "In 1.79, In 1.96", "other_bonds_changed": {"made": {"In–H(Y)": 1}}, "gap_at_Γ_eV": {"r²SCAN+rVV10": 1.69, "PBE0-D3(BJ)": 3.36}}, "atoms_about_M_at_the_top_Å": "In(M) 0.00 0.00 0.00; O -0.87 -1.86 0.22; H(Y) -0.64 1.81 -0.77; O -1.90 0.61 0.70; H(H) -0.09 2.12 -0.14; O 0.54 0.18 -2.12; O 2.21 0.22 0.12; O 0.54 -0.16 2.17; O(X) 0.64 2.58 0.88; Ga -2.56 -1.19 0.52; In 2.13 -1.40 1.57; Zn 0.48 1.77 2.62; In 0.38 2.37 -2.56; Ga -2.41 2.05 1.69; In 2.74 2.33 0.38; Zn -2.94 0.92 -2.13; O 2.38 2.51 -1.75; O -1.56 1.53 -3.26; Zn -0.39 4.21 0.43; O -0.42 3.99 -1.54; O 2.76 4.28 1.26", "rates": {"25 °C": {"log10_prefactor_per_s": 12.9, "log10_rate_once_there_per_s": 0.3, "log10_rate_at_1_bar_per_s": -22.0, "its_range_over_the_methods": [-24.0, -21.2], "free_energy_of_reaction_eV": 1.66}, "400 °C": {"log10_prefactor_per_s": 12.7, "log10_rate_once_there_per_s": 7.1, "log10_rate_at_1_bar_per_s": -6.2, "its_range_over_the_methods": [-7.1, -5.8], "free_energy_of_reaction_eV": 2.15}, "900 °C": {"log10_prefactor_per_s": 12.5, "log10_rate_once_there_per_s": 9.3, "log10_rate_at_1_bar_per_s": -0.8, "its_range_over_the_methods": [-1.4, -0.6], "free_energy_of_reaction_eV": 2.82}}}}, {"cell": 1, "atoms_M_and_X": [23, 52], "chosen_for": "being typical", "outcome": "The path has one saddle.", "over_the_free_gas_and_the_bare_film_eV": {"before the top": {"r²SCAN+rVV10": 0.66, "r²SCAN": 0.8, "rev-vdW-DF2": 0.71, "PBE0-D3(BJ)": 0.66}, "top": {"r²SCAN+rVV10": 1.61, "r²SCAN": 1.76, "rev-vdW-DF2": 1.57, "PBE0-D3(BJ)": 1.63}, "products": {"r²SCAN+rVV10": 1.3, "r²SCAN": 1.43, "rev-vdW-DF2": 1.33, "PBE0-D3(BJ)": 1.14}}, "barrier_eV": {"r²SCAN+rVV10": 0.95, "r²SCAN": 0.96, "rev-vdW-DF2": 0.86, "PBE0-D3(BJ)": 0.97}, "r²SCAN+rVV10": {"zero-point_energies_to_add_eV": {"before the top": 0.18, "top": 0.08, "products": 0.23}, "top's_imaginary_wavenumber_with_the_rest_of_the_film_held_per_cm": 871, "bare_film": {"M's_neighbours_Å": "O 2.10, O 2.15, O 2.17, O 2.19, O 2.32, O 2.35", "X's_neighbours_Å": "In 2.16, In 2.17, In 2.19, In 2.56", "angles_at_X_from_M_degrees": [108, 112, 139], "distances_Å": {"M–X": 2.19}, "Bader_charges": {"M": 1.96, "X": -1.28}, "gap_at_Γ_eV": {"r²SCAN+rVV10": 1.49, "PBE0-D3(BJ)": 3.42}}, "before the top": {"distances_Å": {"M–X": 2.17, "M–Y": 2.87, "Y–H": 0.75, "X–H": 2.55}, "Bader_charges": {"M": 1.94, "X": -1.27, "Y": 0.05, "H": -0.09}, "Y's_neighbours_Å": "H 0.75", "gap_at_Γ_eV": {"r²SCAN+rVV10": 1.58, "PBE0-D3(BJ)": 3.49}}, "top": {"distances_Å": {"M–X": 2.42, "M–Y": 2.07, "Y–H": 1.06, "X–H": 1.17}, "Bader_charges": {"M": 1.89, "X": -1.26, "Y": -0.37, "H": 0.41}, "other_bonds_changed": {"made": {"In–O": 1}}, "gap_at_Γ_eV": {"r²SCAN+rVV10": 1.64, "PBE0-D3(BJ)": 3.19}}, "products": {"distances_Å": {"M–X": 3.05, "M–Y": 1.75, "Y–H": 1.29, "X–H": 1.0}, "Bader_charges": {"M": 1.71, "X": -1.3, "Y": -0.34, "H": 0.57}, "Y's_neighbours_Å": "In 1.75", "other_bonds_changed": {"made": {"In–O": 1}, "parted": {"In(M)–O": 1}}, "gap_at_Γ_eV": {"r²SCAN+rVV10": 1.66, "PBE0-D3(BJ)": 3.49}}, "atoms_about_M_at_the_top_Å": "In(M) 0.00 0.00 0.00; O -1.10 1.44 0.96; H(Y) -0.35 -1.67 -1.17; O 1.22 0.88 -1.43; H(H) -0.61 -2.01 -0.20; O 1.68 0.43 1.47; O -1.73 0.43 -1.52; O(X) -1.02 -2.00 0.89; O 1.94 -1.68 -0.38; Ga -2.35 -0.76 -2.85; In -3.10 -2.20 0.19; In -0.58 -2.20 3.07; Ga 1.64 -3.44 -1.03; O 1.48 -2.68 -2.75; O -2.78 -2.40 -1.86; O -0.12 -4.31 -1.25; Zn -1.31 -3.60 -2.67; In -0.71 -4.70 0.76; O -2.81 -4.28 0.64; O -0.98 -4.32 2.78", "rates": {"25 °C": {"log10_prefactor_per_s": 14.5, "log10_rate_once_there_per_s": -1.5, "log10_rate_at_1_bar_per_s": -20.8, "its_range_over_the_methods": [-23.3, -20.1], "free_energy_of_reaction_eV": 1.83}, "400 °C": {"log10_prefactor_per_s": 13.7, "log10_rate_once_there_per_s": 6.6, "log10_rate_at_1_bar_per_s": -5.5, "its_range_over_the_methods": [-6.6, -5.2], "free_energy_of_reaction_eV": 2.33}, "900 °C": {"log10_prefactor_per_s": 13.3, "log10_rate_once_there_per_s": 9.3, "log10_rate_at_1_bar_per_s": -0.2, "its_range_over_the_methods": [-0.9, -0.1], "free_energy_of_reaction_eV": 3.01}}}}, {"cell": 1, "atoms_M_and_X": [27, 85], "chosen_for": "a low top", "outcome": "The path has one saddle. The barrier counts from another minimum of the molecule's, which lies 0.13 eV under the path's start. That minimum was found close by in another search, which may not be among these runs.", "over_the_free_gas_and_the_bare_film_eV": {"before the top": {"r²SCAN+rVV10": 0.23, "r²SCAN": 0.36, "rev-vdW-DF2": 0.37, "PBE0-D3(BJ)": 0.21}, "top": {"r²SCAN+rVV10": 0.54, "r²SCAN": 0.67, "rev-vdW-DF2": 0.67, "PBE0-D3(BJ)": 0.56}, "products": {"r²SCAN+rVV10": 0.1, "r²SCAN": 0.24, "rev-vdW-DF2": 0.26, "PBE0-D3(BJ)": 0.04}}, "barrier_eV": {"r²SCAN+rVV10": 0.3, "r²SCAN": 0.31, "rev-vdW-DF2": 0.31, "PBE0-D3(BJ)": 0.35}, "r²SCAN+rVV10": {"zero-point_energies_to_add_eV": {"before the top": 0.17, "top": 0.11, "products": 0.2}, "top's_imaginary_wavenumber_with_the_rest_of_the_film_held_per_cm": 416, "bare_film": {"M's_neighbours_Å": "O 2.09, O 2.12, O 2.20, O 2.21, O 2.25", "X's_neighbours_Å": "Zn 1.93, In 2.09, In 2.10", "angles_at_X_from_M_degrees": [93, 132], "distances_Å": {"M–X": 2.09}, "Bader_charges": {"M": 1.92, "X": -1.24}, "gap_at_Γ_eV": {"r²SCAN+rVV10": 1.49, "PBE0-D3(BJ)": 3.42}}, "before the top": {"distances_Å": {"M–X": 2.09, "M–Y": 2.29, "Y–H": 0.77, "X–H": 2.71}, "Bader_charges": {"M": 1.94, "X": -1.25, "Y": 0.01, "H": -0.01}, "Y's_neighbours_Å": "H 0.77", "gap_at_Γ_eV": {"r²SCAN+rVV10": 1.54, "PBE0-D3(BJ)": 3.47}}, "top": {"distances_Å": {"M–X": 3.5, "M–Y": 2.06, "Y–H": 0.86, "X–H": 1.45}, "Bader_charges": {"M": 1.89, "X": -1.21, "Y": -0.28, "H": 0.29}, "other_bonds_changed": {"made": {"In(M)–O": 2, "O–Zn": 1}, "parted": {"In(M)–O": 1, "O–Zn": 1}}, "gap_at_Γ_eV": {"r²SCAN+rVV10": 1.55, "PBE0-D3(BJ)": 3.25}}, "products": {"distances_Å": {"M–X": 3.4, "M–Y": 1.8, "Y–H": 1.39, "X–H": 1.0}, "Bader_charges": {"M": 1.76, "X": -1.28, "Y": -0.36, "H": 0.59}, "Y's_neighbours_Å": "In 1.80", "other_bonds_changed": {"made": {"In(M)–O": 2, "O–Zn": 1}, "parted": {"In(M)–O": 1}}, "gap_at_Γ_eV": {"r²SCAN+rVV10": 1.55, "PBE0-D3(BJ)": 3.07}}, "atoms_about_M_at_the_top_Å": "In(M) 0.00 0.00 0.00; H(Y) 0.60 -1.75 -0.90; O -1.18 0.57 -1.64; O -1.69 -1.39 0.05; O 1.96 0.72 -0.77; O 1.38 -0.27 1.72; O -1.25 0.85 1.76; H(H) 1.20 -2.09 -0.38; Zn -1.71 -1.09 2.01; O -0.03 2.95 -0.31; Zn 2.90 -0.65 0.36; O(X) 2.41 -2.53 0.29; O 1.69 -0.49 -3.23; Ga -2.01 -3.07 -0.70; O -0.76 -4.17 0.02; O 1.64 -3.85 -2.64; In 3.09 -3.96 -1.06; Zn 3.76 -3.00 1.91; O 2.23 -3.85 2.85; O 5.01 -3.24 0.53", "rates": {"25 °C": {"log10_prefactor_per_s": 13.5, "log10_rate_once_there_per_s": 8.4, "log10_rate_at_1_bar_per_s": -3.4, "its_range_over_the_methods": [-5.7, -3.4], "free_energy_of_reaction_eV": 0.59}, "400 °C": {"log10_prefactor_per_s": 13.1, "log10_rate_once_there_per_s": 10.8, "log10_rate_at_1_bar_per_s": 2.1, "its_range_over_the_methods": [1.1, 2.1], "free_energy_of_reaction_eV": 1.07}, "900 °C": {"log10_prefactor_per_s": 12.9, "log10_rate_once_there_per_s": 11.6, "log10_rate_at_1_bar_per_s": 4.0, "its_range_over_the_methods": [3.5, 4.0], "free_energy_of_reaction_eV": 1.7}}}, "doubts": ["Some of these results are doubtful; see the notes after them."], "notes_on_the_results": {"doubts": ["With the gas taken from the path's start, the film relaxes to a form 0.38 eV over its first, so energies over the bare film may be too high by as much, and the barrier off by as much."]}}, {"cell": 1, "atoms_M_and_X": [28, 31], "chosen_for": "being typical", "no_result": "r²SCAN+rVV10 gave no result here. The search hadn't ended after 158 DFT calculations."}, {"cell": 2, "atoms_M_and_X": [23, 48], "chosen_for": "a low top", "outcome": "The path has one saddle. With the rest of the film held, the reacting atoms have no unstable vibration at the top, so their softest stands in for it, and any rate is rougher. With the final settings and zero-point energies next to no barrier is left, so it has no rate. The products' lowest form is 0.50 eV under the path's own end.", "over_the_free_gas_and_the_bare_film_eV": {"before the top": {"r²SCAN+rVV10": 0.93, "r²SCAN": 1.06, "rev-vdW-DF2": 1.03, "PBE0-D3(BJ)": 0.92}, "top": {"r²SCAN+rVV10": 0.97, "r²SCAN": 1.1, "rev-vdW-DF2": 1.04, "PBE0-D3(BJ)": 0.99}, "products": {"r²SCAN+rVV10": -0.14, "r²SCAN": 0.0, "rev-vdW-DF2": 0.0, "PBE0-D3(BJ)": -0.14}}, "barrier_eV": {"r²SCAN+rVV10": 0.04, "r²SCAN": 0.04, "rev-vdW-DF2": 0.01, "PBE0-D3(BJ)": 0.08}, "r²SCAN+rVV10": {"zero-point_energies_to_add_eV": {"before the top": 0.18, "top": 0.15, "products": 0.22}, "bare_film": {"M's_neighbours_Å": "O 2.06, O 2.07, O 2.08, O 2.20, O 2.39", "X's_neighbours_Å": "Zn 1.93, Zn 2.00, In 2.20, In 2.22", "angles_at_X_from_M_degrees": [103, 104, 105], "distances_Å": {"M–X": 2.2}, "Bader_charges": {"M": 1.9, "X": -1.26}, "gap_at_Γ_eV": {"r²SCAN+rVV10": 1.32, "PBE0-D3(BJ)": 3.24}}, "before the top": {"distances_Å": {"M–X": 3.77, "M–Y": 2.22, "Y–H": 0.76, "X–H": 1.94}, "Bader_charges": {"M": 1.91, "X": -1.24, "Y": -0.04, "H": 0.03}, "Y's_neighbours_Å": "H 0.76, In 2.22", "other_bonds_changed": {"made": {"In(M)–O": 2}, "parted": {"In(M)–O": 1, "In–O": 1}}, "gap_at_Γ_eV": {"r²SCAN+rVV10": 1.42, "PBE0-D3(BJ)": 3.32}}, "top": {"distances_Å": {"M–X": 3.81, "M–Y": 2.03, "Y–H": 0.8, "X–H": 1.62}, "Bader_charges": {"M": 1.9, "X": -1.23, "Y": -0.24, "H": 0.22}, "other_bonds_changed": {"made": {"Ga–O": 1, "In(M)–O": 2}, "parted": {"In(M)–O": 1, "In–O": 1}}, "gap_at_Γ_eV": {"r²SCAN+rVV10": 1.41, "PBE0-D3(BJ)": 3.3}}, "products": {"distances_Å": {"M–X": 3.89, "M–Y": 1.86, "Y–H": 3.35, "X–H": 0.98}, "Bader_charges": {"M": 1.8, "X": -1.27, "Y": -0.41, "H": 0.62}, "Y's_neighbours_Å": "Zn 1.68, In 1.86", "other_bonds_changed": {"made": {"Ga–O": 1, "In–O": 1, "In(M)–O": 1, "Zn–H(Y)": 1}, "parted": {"Ga–O": 1, "In–O": 1, "In(M)–O": 1, "O–Zn": 1}}, "gap_at_Γ_eV": {"r²SCAN+rVV10": 1.63, "PBE0-D3(BJ)": 3.51}}, "atoms_about_M_at_the_top_Å": "In(M) 0.00 0.00 0.00; H(Y) -0.70 0.55 1.82; O 1.57 1.40 0.19; O -1.51 1.42 -0.47; O -0.48 -1.75 1.20; O -0.81 -1.10 -1.77; O 1.65 -1.38 -0.77; H(H) -0.67 1.35 1.78; Zn 0.55 -2.89 -0.07; O 1.55 -0.24 2.77; Ga 0.13 -1.40 2.93; O(X) -0.97 2.81 2.39; O -1.40 -0.58 3.67; Zn -1.24 1.58 3.83; In -2.84 2.98 1.41; Zn 0.79 3.59 2.32; O -1.89 4.39 0.06; O -2.94 2.02 4.50", "rates": {"25 °C": {"free_energy_of_reaction_eV": 0.38}, "400 °C": {"free_energy_of_reaction_eV": 0.85}, "900 °C": {"free_energy_of_reaction_eV": 1.48}}}, "doubts": ["Some of these results are doubtful; see the notes after them."], "notes_on_the_results": {"doubts": ["With the gas taken from the path's start, the film relaxes to a form 0.21 eV over its first, so energies over the bare film may be too high by as much, and the barrier off by as much."]}}, {"cell": 2, "atoms_M_and_X": [28, 86], "chosen_for": "being typical", "outcome": "The path has one saddle.", "over_the_free_gas_and_the_bare_film_eV": {"before the top": {"r²SCAN+rVV10": 1.15, "r²SCAN": 1.27, "rev-vdW-DF2": 1.3, "PBE0-D3(BJ)": 1.09}, "top": {"r²SCAN+rVV10": 1.64, "r²SCAN": 1.76, "rev-vdW-DF2": 1.74, "PBE0-D3(BJ)": 1.63}, "products": {"r²SCAN+rVV10": 1.12, "r²SCAN": 1.29, "rev-vdW-DF2": 1.06, "PBE0-D3(BJ)": 1.26}}, "barrier_eV": {"r²SCAN+rVV10": 0.48, "r²SCAN": 0.49, "rev-vdW-DF2": 0.44, "PBE0-D3(BJ)": 0.54}, "r²SCAN+rVV10": {"zero-point_energies_to_add_eV": {"before the top": 0.23, "top": 0.11, "products": 0.2}, "top's_imaginary_wavenumber_with_the_rest_of_the_film_held_per_cm": 513, "bare_film": {"M's_neighbours_Å": "O 2.09, O 2.15, O 2.15, O 2.18, O 2.18", "X's_neighbours_Å": "Ga 1.85, Zn 1.97, In 2.18", "angles_at_X_from_M_degrees": [114, 126], "distances_Å": {"M–X": 2.18}, "Bader_charges": {"M": 1.89, "X": -1.29}, "gap_at_Γ_eV": {"r²SCAN+rVV10": 1.32, "PBE0-D3(BJ)": 3.24}}, "before the top": {"distances_Å": {"M–X": 2.22, "M–Y": 2.14, "Y–H": 0.75, "X–H": 2.21}, "Bader_charges": {"M": 1.91, "X": -1.28, "Y": -0.07, "H": 0.05}, "Y's_neighbours_Å": "H 0.75, In 2.14", "gap_at_Γ_eV": {"r²SCAN+rVV10": 1.44, "PBE0-D3(BJ)": 3.36}}, "top": {"distances_Å": {"M–X": 2.7, "M–Y": 2.06, "Y–H": 0.96, "X–H": 1.21}, "Bader_charges": {"M": 1.86, "X": -1.27, "Y": -0.37, "H": 0.37}, "gap_at_Γ_eV": {"r²SCAN+rVV10": 1.47, "PBE0-D3(BJ)": 3.34}}, "products": {"distances_Å": {"M–X": 3.26, "M–Y": 1.97, "Y–H": 2.02, "X–H": 0.99}, "Bader_charges": {"M": 1.77, "X": -1.32, "Y": -0.4, "H": 0.63}, "Y's_neighbours_Å": "Zn 1.90, In 1.97", "other_bonds_changed": {"made": {"Ga–O": 1, "In–O": 2}, "parted": {"In–O": 2}}, "gap_at_Γ_eV": {"r²SCAN+rVV10": 1.53, "PBE0-D3(BJ)": 3.09}}, "atoms_about_M_at_the_top_Å": "In(M) 0.00 0.00 0.00; H(Y) -0.12 2.03 0.34; O -1.75 0.69 -0.92; O 1.00 0.29 -1.83; H(H) -0.65 1.70 1.07; O -0.16 -2.05 0.52; O 1.72 0.67 1.16; O(X) -1.35 1.27 1.97; Zn 0.48 2.36 -2.22; O 0.02 -0.96 3.42; In -2.66 2.47 -0.32; Ga -1.45 0.10 3.38; O 1.40 3.48 -0.81; O -1.04 3.42 -1.41; Zn -0.55 2.89 2.81; Ga -0.05 4.14 0.25; O 1.03 3.66 1.87; O -2.83 -1.08 3.00; O -1.74 4.01 1.12; O -2.00 1.24 4.72", "rates": {"25 °C": {"log10_prefactor_per_s": 14.6, "log10_rate_once_there_per_s": 6.4, "log10_rate_at_1_bar_per_s": -22.0, "its_range_over_the_methods": [-24.2, -21.9], "free_energy_of_reaction_eV": 1.62}, "400 °C": {"log10_prefactor_per_s": 13.7, "log10_rate_once_there_per_s": 10.1, "log10_rate_at_1_bar_per_s": -6.2, "its_range_over_the_methods": [-7.2, -6.2], "free_energy_of_reaction_eV": 2.12}, "900 °C": {"log10_prefactor_per_s": 13.4, "log10_rate_once_there_per_s": 11.3, "log10_rate_at_1_bar_per_s": -0.8, "its_range_over_the_methods": [-1.4, -0.8], "free_energy_of_reaction_eV": 2.77}}}}, {"cell": 3, "atoms_M_and_X": [17, 86], "chosen_for": "low products", "no_result": "r²SCAN+rVV10 gave no result here. The molecule split at another bond first."}], "run_times": ["r²SCAN+rVV10 relaxation of the film alone, in VASP, 3 runs (105 atoms): 842 to 3,823 s each on 16 vCPUs (AMD EPYC).", "a search for the reaction's paths with the learned potential PET-MAD and D3(BJ), 3 runs (107 atoms): 3,755 to 6,733 s each on 8 vCPUs (AMD EPYC).", "r²SCAN+rVV10 search for the saddle and its two sides, in VASP, with the learned potential PET-MAD choosing the steps, 7 runs (107 atoms): 3,964 to 28,915 s each on 16 vCPUs (AMD EPYC, Intel Xeon).", "r²SCAN+rVV10 relaxation of the products, in VASP, with the learned potential PET-MAD choosing the steps, 7 runs (107 atoms): 725 to 2,275 s each on 16 vCPUs (AMD EPYC).", "single points in r²SCAN+rVV10, then rev-vdW-DF2, then r²SCAN, then PBE0-D3(BJ), in VASP, 18 runs (2 to 107 atoms): 162 to 16,146 s each on 16 vCPUs (AMD EPYC, Intel Xeon).", "r²SCAN+rVV10 vibrations of the reacting atoms, by finite differences, in VASP, 20 runs (105 to 107 atoms): 1,974 to 5,108 s each on 16 vCPUs (AMD EPYC, Intel Xeon).", "r²SCAN+rVV10 single points with no spin, opposed spins and as a triplet, in VASP, 10 runs (107 atoms): 2,431 to 5,167 s each on 16 vCPUs (AMD EPYC, Intel Xeon).", "r²SCAN+rVV10 relaxation of the film once the gas is taken out, in VASP, with the learned potential PET-MAD choosing the steps, 5 runs (105 atoms): 833 to 3,494 s each on 16 vCPUs (AMD EPYC, Intel Xeon).", "r²SCAN+rVV10 relaxation and vibrations of the free gas, in VASP (2 atoms): 198 s on 16 vCPUs (AMD EPYC)."]}